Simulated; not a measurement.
{"formula": "La2Pd5Zn3", "space_group": "Ibam", "property": "relaxed structure and formation energy", "method": {"name": "r²SCAN", "program": "dft", "known_error": "On alloys and other crystals with few anions or none in our tests, it missed measured formation enthalpies by 0.05 eV per atom and volumes by 1.5% on average. Its competing phases and elements may have used any of our builds. Put on one zero, their energies agreed within 0.13 meV per atom in nine of ten, but about one magnetic run in fifty ended in another state."}, "notes": ["The hull is built from a list of measured and predicted phases of these elements, in the same method. Most of those were relaxed by a learned potential and then loosely by DFT, which in a few left the potential's cell as it was.", "In our tests the cohesive energies of 22 transition metals missed by 0.4 eV per atom on average, and a compound carries its elements' errors in proportion.", "The states at the Fermi level are averaged over about 0.1 eV.", "A label such as Pd1 counts that element's sites, in the structure's order.", "The formation energy is relative to double hcp La, fcc Pd (ferromagnetic in r²SCAN, unlike the real metal; the moments lower that metal by about 10 meV per Pd atom) and hcp Zn.", "Our list of phases has no other structure of this formula, so none was compared."], "values": {"formation_energy_eV_per_atom": -0.699, "energy_above_hull_meV_per_atom": 54, "cohesive_energy_eV_per_atom": 3.98, "band_gap_eV": 0.0, "states_at_fermi_level_per_eV_per_atom": 0.48, "unenhanced_sommerfeld_coefficient_mJ_per_K2_per_mol_of_atoms": 1.12, "density_g_per_cm3": 8.81, "volume_Å3_per_atom": 18.96, "magnetic_order": "none", "dimensions_of_bonding": 3, "is_polar": false, "nearest_neighbours_Å": {"Pd–Zn": 2.51, "La–Pd": 3.02}, "neighbours": {"La": "10 Pd at 3.02 to 3.63 Å and 6 Zn at 3.19 to 3.49 Å", "Pd1": "4 Zn at 2.55 Å, 2 Pd at 2.86 Å and 4 La at 3.31 Å", "Pd2": "3 Zn (2 at 2.54 and 1 at 2.63 Å), 4 Pd (2 at 2.78 and 2 at 2.86 Å) and 4 La (2 at 3.13 and 2 at 3.53 Å)", "Pd3": "3 Zn (1 at 2.51 and 2 at 2.65 Å), 2 Pd at 2.78 Å and 4 La (2 at 3.02, 1 at 3.05 and 1 at 3.63 Å)", "Zn1": "6 Pd (2 at 2.63 and 4 at 2.65 Å) and 2 Zn at 2.86 Å", "Zn2": "5 Pd (1 at 2.51, 2 at 2.54 and 2 at 2.55 Å), 4 La (1 at 3.19, 2 at 3.30 and 1 at 3.38 Å) and 2 Zn at 3.26 Å"}, "lowest_mixture_of_other_formulas": [{"formula": "LaPd3Zn2", "space_group": "P6/mmm", "share_of_atoms": 0.508, "formation_energy_eV_per_atom": -0.733, "structure_is_by_analogy": true}, {"formula": "La6Pd13Zn4", "space_group": "Im-3m", "share_of_atoms": 0.354, "formation_energy_eV_per_atom": -0.825, "structure_is_from": "the Materials Project"}, {"formula": "LaPd2Zn3", "space_group": "P6/mmm", "share_of_atoms": 0.139, "formation_energy_eV_per_atom": -0.64, "structure_is_by_analogy": true}], "energy_above_that_mixture_meV_per_atom": 54}, "structure": {"cell": {"a": 10.111, "b": 13.103, "c": 5.723}, "sites": [["La", "8j", 0.238, 0.1351, 0], ["Pd", "4a", 0, 0, 0.25], ["Pd", "8g", 0, 0.2992, 0.25], ["Pd", "8j", 0.1872, 0.4096, 0], ["Zn", "4b", 0.5, 0, 0.25], ["Zn", "8j", 0.0768, 0.85, 0]], "relaxed_in": "r²SCAN", "before_relaxation": {"source": "a calculated one from the Alexandria database", "space_group": "Ibam", "cell": {"a": 10.004, "b": 13.493, "c": 5.709}, "sites": [["La", "8j", 0.2407, 0.1382, 0], ["Pd", "4a", 0, 0, 0.25], ["Pd", "8g", 0, 0.304, 0.25], ["Pd", "8j", 0.1952, 0.416, 0], ["Zn", "4b", 0.5, 0, 0.25], ["Zn", "8j", 0.0705, 0.8467, 0]]}}, "notes_on_the_results": {"notes": ["DFT reaches this structure both by itself and after a learned potential has taken the relaxation's first steps. No distortion of lower symmetry was looked for, except any that an order of spins or orbitals brings, so the crystal may be unstable against one.", "No lower state came from starting with parallel spins."]}, "run_times": {"relaxation_and_ground_state": ["The learned potential PET-MAD, first guess at the structure, which DFT may not use (20 atoms): 10 s on 4 vCPUs (Intel Xeon).", "r²SCAN single point, 3 runs (20 atoms): from 28 s (96 k-points, light settings) to 51 s (32 k-points, spin-polarised) on 4 vCPUs (Intel Xeon), summing to 1.9 min.", "r²SCAN single point, 3 runs (20 atoms): from 19 s (96 k-points, spin-polarised, light settings) to 34 s (288 k-points) on 16 vCPUs (Intel Xeon), summing to 72 s.", "r²SCAN relaxation, 2 runs (20 atoms): 15 s (45 k-points, 5 steps) and 54 s (135 k-points, 7 steps) on 16 vCPUs (Intel Xeon).", "r²SCAN single point with band energies (20 atoms, 135 k-points, bands at 116 k-points): 60 s on 16 vCPUs (Intel Xeon).", "Together these used 62 vCPU-minutes."]}}